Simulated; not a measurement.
{"formula": "BeGeN2", "space_group": "Pna2_1", "property": "point defect", "of": {"defect": "Li on Be's site"}, "method": {"name": "r²SCAN supercell at one k-point, searched from several starting structures in PBEsol, corrected for its size, and set against HSE06's band edges", "program": "VASP 6.6.1, with our DFT code for the band edges and the permittivity, and pydefect 0.10.1 for the correction", "known_error": "Twenty-four acceptors' levels were 0.26 eV from measured ones on average, and mostly too deep, and localised holes were up to 0.8 eV too deep; formation energies were 0.5 eV off for Schottky and Frenkel pairs, nearly all in halides, and a like calculation of neutral oxygen vacancies was 0.8 eV off."}, "notes": ["Charges from +1 to −1 were calculated, in a supercell of 128 atoms whose images lie 11.3 Å apart. There, at one mean-value k-point, away from Γ, VASP relaxed seven defect structures with PBEsol, and then, with r²SCAN, the best at each charge that the defect held. A relaxation stops, often at its first step in the second functional, once it is predicted to gain under 4 meV more in the first or 8 meV in the second, and that gain is counted. One that runs out of steps may have up to 50 meV left. The size correction (after Kumagai and Oba) uses a static permittivity of 8.6 to 9.8 by axis.", "The remaining notes are on the crystal's structure and ground state.", "The gap in r²SCAN is typically 20 to 30% too narrow, by our tests."], "caution": "Some of these results are doubtful; see the notes after them.", "structure": {"cell": {"a": 5.144, "b": 5.906, "c": 4.838}, "sites": [["Be", "4a", 0.0803, 0.1251, 0], ["Ge", "4a", 0.09, 0.6246, -0.0002], ["N", "4a", 0.0739, 0.1171, 0.366], ["N", "4a", 0.0892, 0.6326, 0.3856]], "relaxed_in": "r²SCAN", "starting_structure": "a calculated one from the Materials Project"}, "values": {"host_band_gap_eV": 5.03, "stable_charges": [0, -1], "further_charges_may_be_stable": true, "transition_levels": [{"charges": "0/-1", "above_valence_band_eV": 0.74, "below_conduction_band_eV": 4.29, "kind": "hole localised at the defect"}], "formation_energy_with_fermi_level_at_valence_band_top_eV": {"0": 2.71, "-1": 3.46}, "formation_energy_with_fermi_level_in_mid_gap_eV": 0.94, "growth_for_these_energies": {"chemical_potentials_from_elements_at_0_K_eV": {"Li": -0.71, "Be": -1.52}, "in_equilibrium_with": ["elemental Ge", "solid Be₃N₂ from the Materials Project", "solid LiBeN from the Materials Project"]}, "unpaired_electrons": {"0": 1, "-1": 0}, "capture_of_a_carrier": {"charge_before": 0, "captures": "electron", "zero_phonon_line_eV": 4.29, "relaxation_energy_eV": 0.66, "mean_phonon_energy_meV": 78, "huang_rhys_factor": 8.5, "classical_barrier_to_nonradiative_capture_eV": 4.98, "emission_peak_if_radiative_eV": 3.63, "emission_width_at_300_K_eV": 0.56}}, "ground_state": {"method": "r²SCAN", "program": "our DFT code", "energy_above_hull_meV_per_atom": 0, "magnetic_order": "none"}, "notes_on_the_results": {"notes": ["Aligned by the mean electrostatic potential, HSE06's valence-band top lies 0.60 eV below r²SCAN's, and its conduction-band bottom 0.24 eV above r²SCAN's, whose gap is 4.18 eV with the supercell's settings. Unless it is said below, a deep level stays put while those edges move, so its depth changes by that edge's shift.", "At the level (0/−1) the hole is localised on a single N (one with 1 Be, 2 Ge and 1 Li neighbours). Its energy is taken from the orbital that it empties, in the distorted cell with that orbital filled, since r²SCAN would spread it out, and moves with the valence-band top from r²SCAN to HSE06. It isn't known whether the defect can turn positive, since no starting structure put a second hole into the first one's distortion.", "At a charge of −1, it has 4 N at 1.92 Å, where Be had 4 N at 1.76 to 1.79 Å. At a charge of 0 the defect has the localised hole. 55% of its orbital is on one N, with 6% on another N nearby. The first N's bond to Be, of 1.69 Å, lengthens by 0.03 Å, its 2 bonds to Ge, of 1.82 Å, lengthen by 0.05 Å, and its bond to Li, of 1.92 Å, lengthens by 0.20 Å.", "By these energies the crystal can't form from N₂ at 1000 K and 1 bar (−1.03 eV for N), so the growth that needs the least of that gas is taken, whether or not it is the best.", "At a charge of 0 the defect can capture an electron from the conduction-band bottom, which frees 4.29 eV. The atoms then move, by 1.2 amu^½ Å in mass-weighted distance, and give 0.66 eV to phonons, so the emission peaks at 3.63 eV. Of that relaxation, 0.16 eV is the correction for the cell's size, mostly for the ions' polarisation beyond it. The motion and its forces are only those within the cell. By the forces that set off that motion, the phonons' mean energy is 78 meV, and so the Huang–Rhys factor is 8.5. That makes the band 0.53 eV wide at half its height in the cold, and 0.56 eV at 300 K. The two states' parabolas cross 5.0 eV up, which is the classical barrier to capture without light. Any error in HSE06's gap passes into these energies. Stiff modes rule the phonons' mean energy, so the Huang–Rhys factor is a lower bound. In our tests in GaN, this method's emission peaks were 0.15 to 0.9 eV too low.", "With the Fermi level less than 1.57 eV below the conduction-band bottom its energy is below zero, so it would form until it had pushed the Fermi level back.", "Only the nearest neighbours are listed, so longer bonds may be left out. HSE06 often makes so wide a gap too narrow, by a few tenths of an eV or, in the widest, by over 2 eV, so levels may lie further from one edge or both than is given, and one just inside the true gap may be missed. The edges' error also passes into the formation energies of charged states, and of those with a shallow or localised carrier."]}, "run_times": {"this_property": ["Our DFT code, r²SCAN single point (16 atoms, 72 k-points): 6 s on 4 vCPUs (AMD EPYC).", "Our DFT code, HSE06 single point (16 atoms, 36 k-points): 20 s on 16 vCPUs (AMD EPYC).", "Our DFT code, r²SCAN single point with band energies (16 atoms, 128 k-points, bands at 4 k-points): 9 s on 4 vCPUs (AMD EPYC).", "Our DFT code, r²SCAN DFPT Γ-point phonons, permittivity and Born charges with their ground state (16 atoms, 72 k-points, further k-points of its own for the field's response): 29 s on 16 vCPUs (AMD EPYC).", "pydefect, finite-size charge corrections, 10 runs: 2 to 5 s each on 4 vCPUs (AMD EPYC), summing to 31 s.", "Its runs, timed or not, include those on the perfect crystal, and any on an element, but not those behind its hull of competing phases."]}}